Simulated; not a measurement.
{"property": "binding of a point defect to a dislocation", "host": "AlN", "host_structure": "wurtzite", "dislocation": "perfect basal screw dislocation", "burgers_vector": "1/3⟨11-20⟩, 3.11 Å long", "line": "⟨11-20⟩", "form": "shuffle set, in the middle of a six-membered ring (rings as seen along the line)", "defect": "Cd in place of Al", "series": ["Substitutes for Al, and its vacancy, at the perfect basal screw dislocation (shuffle set) in AlN, by defect", "Cd in place of Al at the dislocations of AlN, by dislocation"], "definition": "The defect's energy in the perfect crystal less that at its best place found at the core, each over the same cell without it, so that a positive value means attraction. The defect is defined by the atoms added and removed, and may take any shape. The main value has the Fermi level at the middle of each method's own gap, and on each side the charge that HSE06 makes stable there, among those found. The cores' own bands keep their filling.", "cell": "A periodic cell of 576 atoms, 12.4 Å long along the line, has two straight dislocations of opposite sign. Each lies 15 Å from the nearest other, and the cell was strained to cancel its mean stress, except along the line. They were begun undissociated, and the cell is too small for widely split partials. One dislocation takes the defect.", "method": "Plane-wave PAW DFT in our DFT code, at 0 K, with no vibrations or spin–orbit coupling. Every run has a cutoff of 330 eV (the middle of its fade, and below the program's default for many elements) and Gaussian smearing of 0.01 eV. r²SCAN relaxed the structures, at its own lattice. The values in HSE06 and a dielectric-dependent r²SCAN hybrid (23.6% exact exchange, which is 1/ε∞ in r²SCAN) are single points on those. Each supercell's energy follows our DFT code's search for lower electronic states, magnetic ones included. The reference is a perfect supercell of 576 atoms with the same length along the line. Forces are under 0.02 eV/Å, at the k-point (¼, ¼, ¼). Charged cells have Kumagai and Oba's correction, with r²SCAN's static permittivity (a mean of 8.2), and the two cells are aligned by the potential at the atoms farthest from the cores. A charge counts only where our own test finds its carriers bound to the defect, and not spread through the cell or along a core. A carrier that only a hybrid's own relaxation would trap is missed.", "search": "At the core the learned potential PET-MAD made 57 relaxations, from unlike sites and from random leaps. At each charge of the main search another learned potential relaxed 35 starts. DFT relaxed 14 structures: the lowest of those and some sites picked for their strain or bonding, and at other charges its own lowest. The perfect crystal was searched likewise, with 6 in DFT.", "known_errors": "This kind of calculation missed its small check against measurements. In Si, r²SCAN binds neutral O 44% and neutral B 90% more strongly than measured, and neutral Au 53% more weakly, though measurements average over sites. A weaker check of sites, mostly against images of nitride alloys, passed with 9 of 10: in eight cases in GaN, AlN and diamond (four from one experiment) r²SCAN puts the solute on the observed side of the core, as its size alone would, and in GaN it picks the dislocation that gathers more Al, but not the one that gathers more Mg. Binding energies in other hosts, and the charge levels, are unchecked. In 15 repeats, a cell with 1.8 times the atoms changed r²SCAN's binding by 0.025 eV (3%) on average, and by up to 0.08 eV (20%) for a charged dopant in GaAs. In 5, a longer line changed it by 0.016 eV (1%) on average. In 29 random cases, two searches from different seeds, one twice as wide and neither with exchanges of atoms, gave main values within 0.05 eV in 25. For a vacancy and an interstitial in SiC they differed by 0.6 and 0.7 eV (19 and 66%). In 6 cases the energy at some charge differed by over 0.1 eV, so the other charges and the levels are less sure. On 67 bindings in 14 semiconductors, r²SCAN in VASP differed by 0.024 eV (2%) on average, and at most by 0.18 eV (43%), for Cu in InP. That leaves out five in which VASP ended in another spin state, and those in which it gave no value. In 58 tests of r²SCAN, PBEsol and RPBE on small cells, these settings gave forces within 0.5% of those at 600 eV with the default cores.", "charge": {"at_the_core": -1, "in_the_perfect_crystal": -1}, "binding_energy_eV": {"r²SCAN": 1.39, "HSE06": 1.33, "dielectric-dependent r²SCAN hybrid": 1.42}, "agreement": "All find attraction. They span 0.09 eV, or 7% of their mean size.", "by_charge": {"+3": {"r²SCAN at the core": "leaves holes in a band", "r²SCAN in the perfect crystal": "leaves holes in a band"}, "+2": {"r²SCAN at the core": "3 N at 2.09–2.18 Å, 1.0 μB, but not stable while the clean core is neutral, so the core itself may hold these carriers", "r²SCAN in the perfect crystal": "not calculated"}, "+1": {"r²SCAN at the core": "4 N at 2.15–2.28 Å, 0.0 μB", "r²SCAN in the perfect crystal": "4 N at 2.11–2.21 Å, 2.0 μB", "binding_eV": {"r²SCAN": 2.28, "HSE06": 2.29}}, "0": {"r²SCAN at the core": "4 N at 2.18–2.26 Å, 1.0 μB", "r²SCAN in the perfect crystal": "4 N at 2.14–2.23 Å, 1.0 μB", "binding_eV": {"r²SCAN": 1.92, "HSE06": 1.82}}, "−1": {"r²SCAN at the core": "4 N at 2.20–2.30 Å, 0.0 μB", "r²SCAN in the perfect crystal": "4 N at 2.16–2.19 Å, 0.0 μB", "binding_eV": {"r²SCAN": 1.39, "HSE06": 1.33}}}, "charge_levels": {"about": "Transitions between the charges that count, in eV above the perfect crystal's valence edge, so with no shallow, hydrogen-like ones. HSE06 has only the charges that r²SCAN makes stable, or nearly so, in or near its gap, at the core or in the crystal. The core's are given only within the window in which the clean core stays neutral, as judged by the clean array's bands and by opening a bond to trap two carriers, with like trials of one. Here it's narrowed by a deeper trap, which separate runs found by relaxing a guest's charged form without the guest.", "r²SCAN": {"crystal's_gap": 4.91, "in_the_perfect_crystal": {"+1/0": 0.03, "0/−1": 0.64}, "window": [0.28, 4.6], "at_the_core": {"+1/0": 0.38, "0/−1": 1.17}, "binding_eV_with_the_Fermi_level_at_the_window's_ends": [2.02, 1.39]}, "HSE06": {"crystal's_gap": 5.59, "in_the_perfect_crystal": {"+1/0": 0.34, "0/−1": 0.98}, "window": [0.27, 5.17], "at_the_core": {"+1/0": 0.82, "0/−1": 1.47}, "binding_eV_with_the_Fermi_level_at_the_window's_ends": [2.29, 1.33]}}, "by_place": {"about": "r²SCAN's binding at each unlike place that it relaxed, with the charge −1 there and in the perfect crystal.", "columns": ["x from the core's middle (Å)", "y", "the clean site's volume (% over the crystal's)", "nearest atoms", "binding (eV)"], "rows": [[1.0, -0.8, 3.4, "4 N at 2.20–2.30 Å", 1.39], [-0.8, 1.6, 2.7, "4 N at 2.21–2.30 Å", 1.17], [-1.7, -0.8, 0.8, "4 N at 2.15–2.33 Å", 0.99], [1.9, 1.7, -0.3, "4 N at 2.16–2.28 Å", 0.89], [7.3, 6.7, 0.0, "4 N at 2.17–2.18 Å", 0.01, "between the dislocations"]]}, "structures_in_r²SCAN": {"about": "Of the main states. Atoms are given in Å from the guest, with z along the line, and at the core y normal to (0001). The crystal's nearest neighbours are 1.89 Å apart. A Löwdin charge depends on its basis, and suits only a comparison of the two places.", "clean_core": {"period_ang": 3.11, "in_6.21_ang_of_line": {"rings_of_3_4_5_or_7_atoms": {}, "atoms_without_their_four_usual_neighbours": {}}, "shortest_and_longest_bonds_ang": {"Al–N": [1.84, 2.08]}, "least_and_greatest_bond_angle_deg": [91, 133]}, "at_the_core": {"ang_from_the_core's_middle": 1.3, "clean_site's_Voronoi_volume_percent_over_the_crystal's": 3.4, "clean_site's_neighbours": {"N": 4}, "electron's_potential_energy_at_the_clean_site_over_the_far_atoms'_eV": -0.65, "nearest_atoms": "4 N at 2.20–2.30 Å", "ang_off_its_site": 0.04, "host_atoms_that_moved_over_0.3_bonds": 0, "Lowdin_charge_e": 1.56, "moment_added_to_the_cell_muB": 0.0, "charge_correction_eV": 0.12, "atoms": ["Cd 0.00 0.00 0.00", "N 1.10 -0.66 1.78", "N 1.07 -0.71 -1.80", "N -1.94 -0.67 -0.98", "N -0.02 2.17 0.78", "Al -2.74 0.01 0.52", "Al 0.93 2.52 -0.83", "N -1.71 -0.60 2.26", "Al 0.97 -2.48 1.41", "N -0.04 1.88 -2.41", "Al 2.73 -0.03 -1.39", "N 0.02 -3.07 -0.23", "Al -1.79 -2.51 -0.67", "Al 0.00 -0.06 -3.16", "Al 0.03 -0.03 3.16", "Al 0.97 -2.54 -1.76", "Al 2.78 0.00 1.79", "N -2.75 1.88 -0.03", "Al -1.77 2.52 1.40"]}, "in_the_perfect_crystal": {"nearest_atoms": "4 N at 2.16–2.19 Å", "ang_off_its_site": 0.03, "host_atoms_that_moved_over_0.3_bonds": 0, "Lowdin_charge_e": 1.56, "moment_added_to_the_cell_muB": 0.0, "charge_correction_eV": 0.12, "atoms": ["Cd 0.00 0.00 0.00", "N -1.03 -0.71 1.77", "N -1.03 -0.70 -1.77", "N 2.05 -0.71 0.00", "N 0.00 2.19 0.00", "Al 1.81 2.51 0.00", "Al -0.91 2.51 1.57", "Al -0.91 2.51 -1.57", "N 0.00 -3.10 0.00", "Al 1.82 -2.54 0.00", "Al -0.92 -2.54 1.58", "Al -0.92 -2.53 -1.58", "Al -0.02 -0.03 3.13", "Al -0.02 -0.03 -3.13", "Al 2.73 -0.03 1.56", "Al 2.73 -0.03 -1.56", "Al -2.72 -0.03 1.58", "Al -2.72 -0.03 -1.58"]}}, "run_times": ["r²SCAN relaxation of the host alone in the dipole's cell, with a search for lower electronic states, in our DFT code (576 atoms): 324 s on 16 vCPUs (AMD EPYC).", "a search of a defect's sites and shapes, with the learned potential PET-MAD, 2 runs (576 atoms): 389 to 427 s each on 16 vCPUs (AMD EPYC).", "r²SCAN relaxation of the defect in the dipole's cell, with a search for lower electronic states, in our DFT code, 14 runs (576 atoms): 18 to 124 s each on one H100.", "relaxations with a learned potential, and not DFT, 9 runs (576 atoms): 3 to 12 s each on one shared H100.", "r²SCAN relaxation of the host after the guest has left, in the dipole's cell, with a search for lower electronic states, in our DFT code, 2 runs (576 atoms): 19 to 21 s each on one H100.", "HSE06 single point of the defect in the dipole's cell, with a search for lower electronic states, in our DFT code, 3 runs (576 atoms): 32 to 36 s each on one H100.", "HSE06 single point of the host alone in the dipole's cell, with a search for lower electronic states, in our DFT code (576 atoms): 27 s on one H200.", "r²SCAN relaxation of carriers that the clean core traps, in the dipole's cell, with a search for lower electronic states, in our DFT code, 4 runs (576 atoms): 396 to 1,771 s each on 16 vCPUs (AMD EPYC, Intel Xeon).", "HSE06 single point of carriers that the clean core traps, in the dipole's cell, with a search for lower electronic states, in our DFT code (576 atoms): 1,418 s on 32 vCPUs (AMD EPYC).", "dielectric-dependent r²SCAN hybrid single point of the defect in the dipole's cell, with a search for lower electronic states, in our DFT code (576 atoms): 43 s on one H100.", "dielectric-dependent r²SCAN hybrid single point of the host alone in the dipole's cell, with a search for lower electronic states, in our DFT code (576 atoms): 50 s on one H200.", "r²SCAN relaxation of the host alone in the perfect supercell, with a search for lower electronic states, in our DFT code (576 atoms): 280 s on 16 vCPUs (AMD EPYC).", "r²SCAN relaxation of the defect in the perfect supercell, with a search for lower electronic states, in our DFT code, 6 runs (576 atoms): 19 to 102 s each on one H100.", "HSE06 single point of the defect in the perfect supercell, with a search for lower electronic states, in our DFT code, 3 runs (576 atoms): 32 to 55 s each on one H100.", "HSE06 single point of the host alone in the perfect supercell, with a search for lower electronic states, in our DFT code (576 atoms): 33 s on one H100.", "dielectric-dependent r²SCAN hybrid single point of the defect in the perfect supercell, with a search for lower electronic states, in our DFT code (576 atoms): 42 s on one H100.", "dielectric-dependent r²SCAN hybrid single point of the host alone in the perfect supercell, with a search for lower electronic states, in our DFT code (576 atoms): 37 s on one H200."]}